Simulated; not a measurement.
{"formula": "HfTiMnRh", "space_group": "P4mm", "property": "orbital make-up of the electronic states", "method": {"name": "r²SCAN, with Löwdin's projections of the states", "program": "our DFT code", "known_error": "In our tests on 61 crystals, our DFT code and VASP agreed within 0.05 eV on a centre and 1 point on a share nine times in ten, but another choice of orbitals often changes a share by 10 to 60% of itself, and typically moves a centre by 0.1 eV, or by 0.3 for an early metal's d and 0.7 for a metal's p."}, "notes": ["Our DFT code projects the states on free atoms' orbitals, made orthogonal by Löwdin's method, and our own script averages over energy, so counts and shares are approximate.", "A shell's centre is the mean energy of the middle 80% of its filled states, over all its element's atoms, and its marks are the means around their 10% and 90% points. Its count includes its share of the bonds, so a formally empty shell has one too.", "Energies are from the Fermi level, and states are counted down to −12 eV, or −17 for Hf 5d and Ti 3d. A shell may have gaps between its marks, so its centre is a mean and needn't be a level. Weight in a distant band can pull a mark far out, and the centre too.", "Densities of states are of both spins, and are converged to about 5%, except beside narrow peaks and in dips. Those at the Fermi level are averaged over about 0.1 eV, so beside a steep edge they take in its tail.", "The rest of the states lies in shells that aren't named, such as most elements' outer s, or in no orbital, as between the atoms. Most metals' empty p shells aren't projected on, so their neighbours' counts and shares take in part of that weight.", "These states are calculated without spin–orbit coupling, which would split Hf 5d."], "values": {"filled_shells": {"Hf 5d": {"electrons_per_atom": 3.1, "centre_eV": -2.69, "lower_mark_eV": -4.7, "upper_mark_eV": -1.0}, "Ti 3d": {"electrons_per_atom": 2.8, "centre_eV": -2.19, "lower_mark_eV": -4.2, "upper_mark_eV": -0.8}, "Mn 3d": {"electrons_per_atom": 6.0, "centre_eV": -1.46, "lower_mark_eV": -2.9, "upper_mark_eV": -0.7}, "Rh 4d": {"electrons_per_atom": 8.3, "centre_eV": -3.39, "lower_mark_eV": -4.7, "upper_mark_eV": -1.7}}, "states_at_the_fermi_level_per_eV_per_atom": 0.19, "mean_states_per_eV_per_atom_in_ranges_from_the_fermi_level": {"−1.5 to 0 eV": 1.08, "−0.3 to 0 eV": 0.21, "0 to 0.3 eV": 0.21, "0 to 1.5 eV": 0.95}, "shares_at_the_fermi_level_percent": {"Rh 4d": 25, "Ti 3d": 23, "Hf 5d": 18, "Mn 3d": 17, "the rest": 17}, "states_at_the_fermi_level_per_eV_per_atom_of_its_element": {"Hf 5d": 0.14, "Ti 3d": 0.17, "Mn 3d": 0.12, "Rh 4d": 0.19}}, "structure": {"cell": {"a": 3.102, "c": 6.248}, "sites": [["Hf", "1a", 0, 0, 0], ["Ti", "1a", 0, 0, 0.4725], ["Mn", "1b", 0.5, 0.5, 0.2517], ["Rh", "1b", 0.5, 0.5, 0.7274]], "relaxed_in": "r²SCAN", "starting_structure": "a calculated one from the Alexandria database"}, "ground_state": {"method": "r²SCAN", "program": "our DFT code", "energy_above_hull_meV_per_atom": 31, "magnetic_order": "none"}, "notes_on_the_results": {"notes": ["Within 1.5 eV of the Fermi level the density of states, per eV and atom and averaged over about 0.1 eV, is highest (1.97) at +1.40 eV. Within 1.5 eV of the Fermi level it is lowest (0.15) at +0.05 eV."]}, "run_times": {"this_property": ["Our DFT code, r²SCAN single point with density of states (4 atoms, 726 k-points, 4,851-point k-mesh for the density of states): 25 s on 4 vCPUs (AMD EPYC)."]}}